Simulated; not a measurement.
{"formula": "C10H10Cl2N2", "space_group": "P-1", "property": "band gap", "method": {"name": "HSE06, without phonons or spin–orbit coupling, but for the values that name the coupling", "program": "dft", "known_error": "In our tests on crystals of molecules or rare-gas atoms, HSE06's gap was 2 to 4.6 eV narrower than our G₀W₀'s and 3.8 narrower than one measured band gap, though 0.3 above one edge of absorption."}, "notes": ["HSE06's band edges were sought on its k-mesh, at points where the ground state's bands lie at or near their edges, and where its own levels pointed to a narrower gap. So a place that symmetry doesn't fix is usually taken from those bands, and is only rough.", "Coordinates of k are in the reciprocal axes of the conventional cell."], "structure": {"cell": {"a": 6.06, "b": 9.324, "c": 9.714, "alpha": 107.94, "beta": 91.24, "gamma": 102.45}, "sites": [["C", "2i", -0.0036, 0.5005, 0.2084], ["C", "2i", 0.0115, 0.246, 0.7857], ["C", "2i", 0.1156, 0.3799, 0.7565], ["C", "2i", 0.116, 0.287, 0.1691], ["C", "2i", 0.1935, 0.7649, 0.1482], ["C", "2i", 0.2059, 0.5119, 0.1468], ["C", "2i", 0.2513, 0.6814, 0.5654], ["C", "2i", 0.2628, 0.7189, 0.7297], ["C", "2i", 0.3048, 0.645, 0.1136], ["C", "2i", 0.4641, 0.7702, 0.521], ["H", "2i", 0.1124, 0.1695, 0.1659], ["H", "2i", 0.1013, 0.7123, 0.5285], ["H", "2i", 0.2288, 0.5563, 0.5129], ["H", "2i", 0.2765, 0.3885, 0.7097], ["H", "2i", 0.288, 0.8436, 0.7821], ["H", "2i", 0.4052, 0.6841, 0.7709], ["H", "2i", 0.3837, 0.261, 0.446], ["H", "2i", 0.4597, 0.6546, 0.0595], ["H", "2i", 0.454, 0.7468, 0.4037], ["H", "2i", 0.4875, 0.8953, 0.5722], ["N", "2i", 0.0574, 0.6458, 0.7796], ["N", "2i", 0.2774, 0.3763, 0.1244], ["Cl", "2i", 0.1408, 0.0915, 0.7404], ["Cl", "2i", 0.3105, 0.9302, 0.1044]], "relaxed_in": "r²SCAN+rVV10", "starting_structure": "a measured one from the Crystallography Open Database"}, "values": {"band_gap_eV": 4.53, "gap_type": "indirect", "valence_top_at": "Γ", "conduction_bottom_at": "zone-boundary point k = (0.5, −0.5, 0.5)", "least_direct_gap_eV": 4.58, "least_direct_gap_at": "near k = (0.48, −0.52, 0.11)", "band_gap_with_spin_orbit_eV": 4.53}, "ground_state": {"method": "r²SCAN+rVV10", "program": "dft", "energy_above_hull_meV_per_atom": 287, "band_gap_eV": 3.76, "magnetic_order": "none"}, "notes_on_the_results": {"notes": ["Spin–orbit coupling doesn't change the gap in r²SCAN on this structure, and so is taken not to change HSE06's.", "The remaining notes are on the crystal's structure and ground state.", "Its volume ends 7% smaller than in the measured structure from which it began. The calculation leaves out thermal and zero-point expansion.", "Another structure of this formula, a measured one (COD 7114911) in space group C2/c, made of separate Cl and C₁₀H₁₀N₂ groups, lies 65 meV per atom below the crystal."]}, "run_times": {"this_property": ["HSE06 single point with band energies (48 atoms, 12 k-points, bands at 8 k-points): 28 s on 16 vCPUs (AMD EPYC).", "r²SCAN single point, 2 runs (48 atoms): 8 s (24 k-points) and 19 s (96 k-points) on 16 vCPUs (AMD EPYC).", "r²SCAN single point with band energies, 3 runs (48 atoms, 24 k-points): from 14 s (bands at 45 k-points) to 17 s (bands at 85 k-points) on 16 vCPUs (AMD EPYC), summing to 47 s.", "r²SCAN+SOC single point with band energies (48 atoms, 24 k-points, with a search for the band edges over many further k-points): 21 s on 16 vCPUs (AMD EPYC).", "Together these used 33 vCPU-minutes.", "Of these, the runs added for a study of the band edges with spin–orbit coupling (methods run: r²SCAN, r²SCAN+SOC) used 25 vCPU-minutes.", "A calculation may also rest on runs that weren't added for it."]}}